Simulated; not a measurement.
{"formula": "FePt6Ag", "space_group": "P4/mmm", "property": "magnetic ground state among collinear orders", "method": {"name": "r²SCAN", "program": "dft", "known_error": "On metals of V to Ni other than oxides and halides in our tests, it told rightly whether a magnet has a net moment or is an antiferromagnet in 82 of 96, made strong magnets' net moments 14% too large on average, and gave moments to 13 of 22 that have no magnetic order. Its competing phases and elements may have used any of our builds. Put on one zero, their energies agreed within 0.13 meV per atom in nine of ten, but about one magnetic run in fifty ended in another state."}, "notes": ["The moments are spins alone, and a site's is that within a sphere whose radius is about 0.4 of its atom's shortest bond.", "A label such as Pt1 counts that element's sites, in the structure's order.", "The values with spin–orbit coupling rest on a further run, with no atom moved and the spins started along c. All the others leave it out.", "The polarisation is averaged over about 0.1 eV.", "Moments that are too large can reverse the polarisation's sign, as they do in iron.", "r²SCAN puts the magnetic metals Cr, Fe and Co too low in energy beside many of their compounds, so one that has been made can seem unstable, most of all where that element is among its competing phases.", "In our tests r²SCAN made most magnetic metals' net moments too large, a few by over half. A weak moment can be several times too large, and even a large one may not be real."], "caution": "Some of these results are doubtful; see the notes after them.", "structure": {"cell": {"a": 3.937, "c": 7.815}, "sites": [["Fe", "1a", 0, 0, 0], ["Pt", "1c", 0.5, 0.5, 0], ["Pt", "1d", 0.5, 0.5, 0.5], ["Pt", "4i", 0, 0.5, 0.2393], ["Ag", "1b", 0, 0, 0.5]], "relaxed_in": "r²SCAN", "starting_structure": "a calculated one from the Alexandria database"}, "values": {"magnetic_order": "ferromagnetic", "kind_of_order_is_decided_in_this_method": true, "net_moment_μB_per_formula_unit": 4.89, "magnetisation_T": 0.47, "site_moments_μB": {"Fe": 3.56, "Pt1": 0.28, "Pt2": 0.17, "Pt3": 0.27}, "spin_polarisation_at_fermi_level_percent": 3, "with_spin_orbit": {"sizes_of_spin_moments_μB": {"Fe": 3.54, "Pt": {"from": 0.14, "to": 0.25}}, "net_spin_moment_μB_per_formula_unit": 4.67}, "without_it_on_the_same_k_points": {"sizes_of_spin_moments_μB": {"Fe": 3.56, "Pt": {"from": 0.14, "to": 0.24}}, "net_spin_moment_μB_per_formula_unit": 4.72}, "list_of_orders": [{"order": "parallel spins", "energy_meV_per_magnetic_atom": 0}, {"order": "spins opposed in none of the Fe–Fe pairs at 3.94 Å and half at 7.82 Å", "energy_meV_per_magnetic_atom": 30}, {"order": "spins opposed in none of the Fe–Fe pairs at 3.94 Å and all at 7.82 Å", "energy_meV_per_magnetic_atom": 62}, {"order": "spins opposed in half of the Fe–Fe pairs at 3.94 Å and all at 7.82 Å", "energy_meV_per_magnetic_atom": 83}, {"order": "spins opposed in all of the Fe–Fe pairs at 3.94 Å and none at 7.82 Å", "energy_meV_per_magnetic_atom": 103}]}, "ground_state": {"method": "r²SCAN", "program": "dft", "energy_above_hull_meV_per_atom": 30}, "notes_on_the_results": {"notes": ["By their coarse meshes of k-points, the list's energies can be several meV off.", "This is the lowest state found from eight collinear starts. The list's distances and energies, per Fe, are from rougher runs with fewer k-points, on the structure relaxed from parallel spins. With the full k-points, and relaxed only where that promised a gain, the best other state of short period (spins opposed in none of the pairs at 3.94 Å and all at 7.82 Å) lies 62 meV per Fe higher. An order that turns over less often, as with two layers up and two down, or unevenly, as with one spin in four, lies closer to parallel spins, at +32 meV per Fe with the full k-points, but isn't counted as the best other state. The list leaves out further states, from +85 up."]}}